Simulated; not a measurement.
{"formula": "Cu5ScS4", "space_group": "Immm", "property": "spin–orbit splittings at the band edges", "method": {"name": "r²SCAN with spin–orbit coupling", "program": "dft", "known_error": "In our tests on 11 semiconductors with no atom heavier than tellurium, r²SCAN's split-off energies were typically 5% under the measured ones (in Carrier and Wei, arXiv:cond-mat/0403409), while its gaps are usually too narrow, and its spin splittings have had only one test against measurement (Sakano et al., arXiv:1205.3005)."}, "notes": ["The bands, and so the gap, were made self-consistent with spin–orbit coupling, with no atom moved.", "The crystal has an inversion, which with time reversal keeps every level twofold, so no band's spins are split.", "The remaining notes are on the crystal's structure and ground state.", "r²SCAN puts Cu's and Ag's filled d levels too high, so such a compound's gap is typically 0.6 to 1.1 eV too narrow, and can close."], "values": {"r²SCAN_gap_without_the_coupling_eV": 0.64, "r²SCAN_gap_with_the_coupling_eV": 0.64, "valence_top_at": "Γ", "conduction_bottom_at": "Γ", "valence_spin_splitting_meV": 0, "valence_spin_splitting_coefficient_α_eV_Å": 0, "conduction_spin_splitting_meV": 0, "conduction_spin_splitting_coefficient_α_eV_Å": 0}, "structure": {"cell": {"a": 3.73, "b": 6.817, "c": 12.391}, "sites": [["Cu", "2a", 0, 0, 0], ["Cu", "8l", 0, 0.2122, 0.3185], ["Sc", "2d", 0.5, 0, 0.5], ["S", "4h", 0, 0.2693, 0.5], ["S", "4j", 0.5, 0, 0.2846]], "relaxed_in": "r²SCAN", "starting_structure": "a calculated one from the Alexandria database"}, "ground_state": {"method": "r²SCAN", "program": "dft", "energy_above_hull_meV_per_atom": 97, "magnetic_order": "none"}, "notes_on_the_results": {"notes": ["Without the coupling, neither edge is a threefold level that lies clear of the other bands, so no split-off energy is given."]}, "run_times": {"this_property": ["r²SCAN+SOC single point with band energies (10 atoms, 96 k-points, with a search for the band edges over many further k-points): 10 s on 16 vCPUs (AMD EPYC)."]}}